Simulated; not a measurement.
{"formula": "Li2MgSi", "space_group": "P-43m", "property": "point defect", "of": {"defect": "Cu on Mg's site", "site": ["Mg", "3c", 0, 0.5, 0.5]}, "method": {"name": "HSE06 supercell at one k-point, with the atoms held where r²SCAN left them after a search in PBEsol, and corrected for its size", "program": "VASP 6.6.1, with our DFT code for the band gap and the permittivities, and pydefect 0.10.1 for the correction"}, "notes": ["Where Cu has a partly filled d or f shell, its levels are less sure, since its structures and spins come from semilocal functionals, and a hybrid too can misplace such a shell.", "Only the nearest neighbours are listed, so longer bonds may be left out.", "A shallow level's depth isn't the hybrid's own, since the model takes its mass and permittivity from the study in r²SCAN.", "The remaining notes are on the crystal's structure and ground state.", "A real form can lie above another if it is made at high pressure or temperature. DFT can also misrank two forms, as r²SCAN puts rutile above anatase, and hcp Co above bcc."], "caution": "Some of these results are doubtful; see the notes after them.", "values": {"host_band_gap_eV": 0.49, "stable_charges": [0, -1], "transition_levels": [{"charges": "0/-1", "above_valence_band_eV": 0.0, "below_conduction_band_eV": 0.49, "kind": "shallow acceptor"}]}, "structure": {"cell": {"a": 6.348}, "sites": [["Li", "1a", 0, 0, 0], ["Li", "3d", 0.5, 0, 0], ["Li", "4e", 0.227, 0.227, 0.227], ["Mg", "1b", 0.5, 0.5, 0.5], ["Mg", "3c", 0, 0.5, 0.5], ["Si", "4e", 0.7526, 0.7526, 0.7526]], "relaxed_in": "r²SCAN", "starting_structure": "a calculated one from the Materials Project"}, "ground_state": {"method": "r²SCAN", "program": "our DFT code", "energy_above_hull_meV_per_atom": 7, "magnetic_order": "none"}, "notes_on_the_results": {"notes": ["Charges from +1 to −3 were calculated, in a supercell of 64 atoms whose images lie 11.0 Å apart. There, at one mean-value k-point, away from Γ, VASP relaxed 17 defect structures with PBEsol, and then, with r²SCAN, the best at each charge that the defect held. A relaxation stops, often at its first step in the second functional, once it is predicted to gain under 4 meV more in the first or 8 meV in the second, and that gain is counted. One that runs out of steps may have up to 50 meV left. The size correction (after Kumagai and Oba) uses a static permittivity of 25, from our DFT code's perturbation theory with r²SCAN. That functional gives this crystal a direct gap of only 0.46 eV, so the permittivity is a rough one, from a coarse k-mesh that avoids the points of high symmetry. Of two sites it is on the one that is lowest at a charge of −1, by 0.34 eV in PBEsol. Its other charges were started only there, and on another site its levels may differ.", "VASP then ran HSE06 on two of the defect's structures and on the perfect cell, with the atoms held. Those are the states that were stable in r²SCAN or might become so, with any other spin that lay lowest in PBEsol but that neither of the two could hold, and the hybrid hasn't tested any other charge. The valence-band top is the perfect cell's highest level, moved by r²SCAN's step from its k-point to the true top, and the gap of 0.5 eV is HSE06's by our DFT code.", "As the Fermi level rises through the gap, the defect's charge goes from 0 to −1. (0/−1) is shallow: no deeper state of its hole was found, and a hydrogen-like model with a calculated band mass of 0.27 free-electron masses binds it by under 0.01 eV. No positive state was found to be stable in the gap.", "Counting from the valence-band top, the study from r²SCAN's energies, in the same gap, has (0/−1) shallow, under 0.01 eV from the valence-band top by a hydrogen-like model.", "At a charge of −1, it has 8 Li at 2.51 to 3.19 Å, 4 Si at 2.65 Å and 2 Mg at 3.19 Å, where Mg had 4 Si at 2.76 Å, 8 Li at 2.84 to 3.17 Å and 2 Mg at 3.17 Å.", "The remaining notes are on the crystal's structure and ground state.", "The crystal lies 7 meV per atom above another structure of this formula, one from our own calculations in space group P6_3mc.", "In r²SCAN, a gap as narrow as this crystal's is often half the real one, or less."], "on_the_method": {"known_error": "Only two deep acceptors' levels were checked, which were 0.06 and 0.13 eV deeper than measured."}}, "run_times": {"this_property": ["Our DFT code, r²SCAN single point (16 atoms, 54 k-points): 8 s on 4 vCPUs (AMD EPYC).", "Our DFT code, HSE06 single point with band energies (16 atoms, 54 k-points, bands at 2 k-points): 37 s on 16 vCPUs (AMD EPYC).", "Our DFT code, r²SCAN single point with band energies (16 atoms, 5×5×5 k-mesh, bands at 4 k-points): 8 s on 4 vCPUs (AMD EPYC).", "Our DFT code, r²SCAN DFPT permittivity and Born charges with their ground state (16 atoms, 32 k-points): 2.0 min on 4 vCPUs (AMD EPYC).", "Our DFT code, r²SCAN DFPT Γ-point phonons with their ground state (16 atoms, 32 k-points): 2.8 min on 16 vCPUs (AMD EPYC).", "pydefect, finite-size charge corrections, 18 runs: 2 to 3 s each on 4 vCPUs (AMD EPYC), summing to 38 s.", "Its runs, timed or not, include those on the perfect crystal, and the semilocal search for the defect's structures."]}}